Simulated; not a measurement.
{"formula": "CdS", "space_group": "I4/m", "property": "electric field gradients and quadrupole couplings", "method": {"name": "r²SCAN+rVV10", "program": "dft", "known_error": "In our tests on 74 crystals, 83 quadrupole couplings of various elements lay typically 10% from the measured ones, and within 25% four times in five, though small ones can be far off."}, "notes": ["The gradients are for atoms at rest. Vzz is the tensor's principal value of largest size. A coupling is the size of eQVzz/h, for the isotope's tabulated quadrupole moment Q (Stone, IAEA, INDC(NDS)-0833, 2021).", "The remaining notes are on the crystal's structure and ground state.", "The gap in r²SCAN+rVV10 is typically 20 to 30% too narrow, by our tests."], "caution": "Some of these results are doubtful; see the notes after them.", "values": {"sites": {"Cd": {"Vzz_1e21_V_per_m2": 9.0, "asymmetry": 0.56}, "S": {"Vzz_1e21_V_per_m2": 3.27, "asymmetry": 0.84, "Vzz_axis": "at right angles to c (towards a neighbouring Cd)", "isotope": "33S", "quadrupole_coupling_size_MHz": 5.49, "highest_NQR_line_MHz": 3.05}}}, "structure": {"cell": {"a": 10.696, "c": 4.172}, "sites": [["Cd", "8h", 0.1202, 0.2965, 0], ["S", "8h", 0.1102, 0.72, 0]], "relaxed_in": "r²SCAN+rVV10", "starting_structure": "a calculated one from the Alexandria database"}, "ground_state": {"method": "r²SCAN+rVV10", "program": "dft", "energy_above_hull_meV_per_atom": 136, "magnetic_order": "none"}, "notes_on_the_results": {"notes": ["By Löwdin's projections, S's p orbital along the axis of Vzz holds 1.70 electrons, and the two across it 1.78 each on average. These counts move charge from anions to cations, so they compare only between sites with like neighbours, and to about 0.03 electron. In our tests an imbalance of under 0.2 electron followed the gradient poorly.", "Where the asymmetry is near 1, Vzz's sign and axis say little.", "The remaining notes are on the crystal's structure and ground state.", "The crystal lies 136 meV per atom above another structure of this formula, a measured one (COD 1011054) in space group P6_3mc."]}, "run_times": {"this_property": ["r²SCAN+rVV10 single point with electric field gradients (8 atoms, 160 k-points): 31 s on 4 vCPUs (Intel Xeon).", "r²SCAN+rVV10 single point (8 atoms, 160 k-points): 17 s on 4 vCPUs (AMD EPYC).", "Together these used 3.2 vCPU-minutes."]}}